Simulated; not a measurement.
{"formula": "Cs4RbBr5", "space_group": "I4/mmm", "property": "effective masses", "method": {"name": "r²SCAN+rVV10 without spin–orbit coupling or phonons, as the bare bands' conductivity masses, averaged over each edge's carriers at 300 K", "program": "The DFT code and BoltzTraP2 26.3.1", "known_error": "We have no test on bands as narrow as its holes', whose masses depend strongly on the functional, and whose real carriers often hop as small polarons, while in our tests the electrons' masses of 12 semiconductors were 8% off HSE06's."}, "notes": ["A carrier's mass is the harmonic mean over directions.", "The distance to the next band is the least at one k-point, among the states within 0.1 eV of the edge.", "Coordinates of k are in the reciprocal axes of the conventional cell.", "The remaining notes are on the crystal's structure and ground state.", "The gap of a halide in r²SCAN+rVV10 is typically 25 to 35% too narrow, by our tests."], "caution": "Some of these results are doubtful; see the notes after them.", "values": {"electron_mass_mₑ": 0.39, "electron_density_of_states_mass_mₑ": 0.38, "effective_density_of_conduction_states_at_300_K_per_cm3": 5.9e+18, "conduction_bottom_at": "Γ", "distance_to_the_next_conduction_band_eV": 0.37, "hole_mass_mₑ": 4.1, "hole_masses_by_direction_mₑ": {"in the ab plane": 3.8, "along c": 4.8}, "hole_density_of_states_mass_mₑ": 14, "effective_density_of_valence_states_at_300_K_per_cm3": 1.4e+21, "valence_top_at": "Γ", "distance_to_the_next_valence_band_eV": 0.0}, "structure": {"cell": {"a": 5.064, "c": 35.738}, "sites": [["Cs", "4e", 0, 0, 0.1987], ["Cs", "4e", 0, 0, 0.4008], ["Rb", "2a", 0, 0, 0], ["Br", "2b", 0, 0, 0.5], ["Br", "4e", 0, 0, 0.0967], ["Br", "4e", 0, 0, 0.2997]], "relaxed_in": "r²SCAN+rVV10", "starting_structure": "a calculated one from the Alexandria database"}, "ground_state": {"method": "r²SCAN+rVV10", "program": "dft", "energy_above_hull_meV_per_atom": 40, "magnetic_order": "none"}, "notes_on_the_results": {"notes": ["Three bands meet at the valence top, to within 5 meV.", "With spin–orbit coupling the valence top is at the zone-boundary point k = (0, 0, 1), so the holes' masses may differ from these.", "The interpolation failed our checks on a uniform k-mesh of 128 points, so these masses are from one of 324, with any finer points near the band edges."]}, "run_times": {"this_property": ["r²SCAN+rVV10 single point with band energies, 3 runs (10 atoms, 25 k-points): from 10 s (bands at 1 k-point) to 19 s (bands at 21 k-points) on 4 vCPUs (Intel Xeon), summing to 40 s.", "r²SCAN+rVV10 single point with band energies, 11 runs (10 atoms, 25 k-points): from 9 s (bands at 48 k-points) to 35 s (bands at 721 k-points) on 16 vCPUs, summing to 3.6 min.", "BoltzTraP2, band interpolation and Boltzmann transport, 2 runs (10 atoms, 17 bands): 8 s (392 irreducible k-points) and 45 s (1,497 irreducible k-points) on 4 vCPUs (AMD EPYC).", "Together these used 64 vCPU-minutes."]}}